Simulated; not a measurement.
{"formula": "PtAlCrO6", "space_group": "P4_2nm", "property": "electric field gradients and quadrupole couplings", "method": {"name": "r²SCAN", "program": "dft", "known_error": "In our tests on 74 crystals, none a known magnet or with a U, 83 quadrupole couplings lay typically 10% from the measured ones, but small ones can be far off, and in four salts with nearly degenerate d orbitals Fe's Mössbauer splittings were mostly 1.6 to 3 times too large."}, "notes": ["The gradients are for atoms at rest. Vzz is the tensor's principal value of largest size. A coupling is the size of eQVzz/h, for the isotope's tabulated quadrupole moment Q (Stone, IAEA, INDC(NDS)-0833, 2021). A site's number counts its element's sites in the structure's order.", "Spin–orbit coupling is left out, which can move the gradients at and beside Pt. In our tests it moved some heavy elements' by next to nothing, and Bi's in Bi₂Se₃ by over half.", "The gradients are those of the magnetic state, whose order, uneven filling of the orbitals or slight distortion can give a site a gradient or an asymmetry that the structure's symmetry forbids. Where it makes a site's atoms differ, the largest is given. An NQR line leaves out the hyperfine field of that order, which would split it.", "The remaining notes are on the crystal's structure and ground state.", "Without a U, r²SCAN can turn an insulating oxide or halide with moments into a metal.", "r²SCAN can give a metal moments that are too large, or that the real one lacks, and can choose the wrong order."], "caution": "Some of these results are doubtful; see the notes after them.", "values": {"sites": {"Pt": {"Vzz_1e21_V_per_m2": null}, "Al": {"Vzz_1e21_V_per_m2": 0.68, "asymmetry": 0.67, "Vzz_axis": "at right angles to c", "isotope": "27Al", "quadrupole_coupling_size_MHz": 2.43, "highest_NQR_line_MHz": 0.678}, "Cr": {"Vzz_1e21_V_per_m2": -6.23, "asymmetry": 0.61, "isotope": "53Cr", "quadrupole_coupling_size_MHz": 22.6, "highest_NQR_line_MHz": 12.0}, "O1": {"Vzz_1e21_V_per_m2": 8.85, "asymmetry": 0.24, "isotope": "17O", "quadrupole_coupling_size_MHz": 5.48, "highest_NQR_line_MHz": 1.62}, "O2": {"Vzz_1e21_V_per_m2": 9.33, "asymmetry": 0.52, "isotope": "17O", "quadrupole_coupling_size_MHz": 5.78, "highest_NQR_line_MHz": 1.65}, "O3": {"Vzz_1e21_V_per_m2": 8.86, "asymmetry": 0.72, "isotope": "17O", "quadrupole_coupling_size_MHz": 5.48, "highest_NQR_line_MHz": 1.52}}}, "structure": {"cell": {"a": 4.428, "c": 8.872}, "sites": [["Pt", "2a", 0, 0, 0], ["Al", "2a", 0, 0, 0.3329], ["Cr", "2a", 0, 0, 0.6645], ["O", "4c", 0.1883, 0.1883, 0.499], ["O", "4c", 0.1996, 0.1996, 0.173], ["O", "4c", 0.1983, 0.1983, 0.8255]], "relaxed_in": "r²SCAN", "starting_structure": "a calculated one from the Alexandria database"}, "ground_state": {"method": "r²SCAN", "program": "dft", "energy_above_hull_meV_per_atom": 21, "magnetic_order": "ferromagnetic"}, "notes_on_the_results": {"notes": ["In 10²¹ V/m², Vzz comes out as −7.63 (asymmetry 0.49) at Pt. That isn't given as a value, since it's what is left of large parts that cancel, on which our codes have disagreed.", "By Löwdin's projections, Al's p orbital along the axis of Vzz holds 0.42 electrons, and the two across it 0.44 each on average. These counts move charge from anions to cations, so they compare only between sites with like neighbours, and to about 0.03 electron. In our tests an imbalance of under 0.2 electron followed the gradient poorly.", "At Cr, O1, O2 and O3, a coarser mesh of k-points may change the gradient by up to a quarter, or by 0.04 × 10²¹ V/m² where it is small."]}, "run_times": {"this_property": ["r²SCAN single point with electric field gradients, 2 runs (18 atoms, spin-polarised): 42 s (512 k-points) and 59 s (1,000 k-points) on 16 vCPUs (AMD EPYC).", "r²SCAN single point (18 atoms, 512 k-points, spin-polarised): 40 s on 16 vCPUs (AMD EPYC).", "Together these used 38 vCPU-minutes."]}}